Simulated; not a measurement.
{"formula": "RbGdMgSe3", "space_group": "Cmcm", "property": "Mössbauer parameters", "of": {"nucleus": "155Gd"}, "method": {"name": "r²SCAN+rVV10", "program": "dft", "known_error": "In our tests its isomer shifts missed 17 measured ones by 0.02 mm/s on average, of a range of 0.7."}, "notes": ["The parameters are for atoms at rest. Velocities are for the γ ray of 86.5 keV. The coupling is eQVzz, for the ground level's tabulated quadrupole moment Q of +1270 mb (Stone, IAEA, INDC(NDS)-0833, 2021).", "The isomer shift is against a source in SmPd₃, from the density at the nucleus by a straight line that is fitted to the measured shifts of 17 sites. Thirteen of those sites are in closely related silicides, and none is in an oxide. In our tests on three metals, Vzz was 0.4 to 1.6 times the measured one.", "Spin–orbit coupling is left out, which can move the gradients at and beside Gd. In our tests it moved some heavy elements' by next to nothing, and Bi's in Bi₂Se₃ by over half.", "The gradients are those of the magnetic state, whose order, uneven filling of the orbitals or slight distortion can give a site a gradient or an asymmetry that the structure's symmetry forbids.", "The remaining notes are on the crystal's structure and ground state.", "The gap in r²SCAN+rVV10 is typically 20 to 30% too narrow, by our tests.", "r²SCAN+rVV10 can choose the wrong magnetic order, or give one to a crystal that really has none."], "values": {"sites": {"Gd": {"isomer_shift_mm_per_s": 0.51, "quadrupole_coupling_mm_per_s": 3.86, "Vzz_1e21_V_per_m2": 8.77, "asymmetry": 0.44, "Vzz_axis": "towards a neighbouring Se"}}}, "structure": {"cell": {"a": 4.254, "b": 15.002, "c": 11.187}, "sites": [["Rb", "4c", 0, 0.2583, 0.25], ["Gd", "4a", 0, 0, 0], ["Mg", "4c", 0, 0.5388, 0.25], ["Se", "4c", 0, 0.9401, 0.25], ["Se", "8f", 0, 0.375, 0.5567]], "relaxed_in": "r²SCAN+rVV10", "starting_structure": "a calculated one from the Alexandria database"}, "ground_state": {"method": "r²SCAN+rVV10", "program": "dft", "energy_above_hull_meV_per_atom": 40, "magnetic_order": "antiferromagnetic"}, "notes_on_the_results": {"notes": ["No hyperfine field is given, since in our tests at Eu and Gd its contact part was 3 to 8 times the whole measured field."]}, "run_times": {"this_property": ["r²SCAN+rVV10 single point with electric field gradients (24 atoms, 72 k-points, spin-polarised): 2.1 min on 16 vCPUs (Intel Xeon)."]}}